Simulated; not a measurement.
{"formula": "YZrPSe", "space_group": "R3m", "property": "Bader charges", "method": {"name": "r²SCAN, with Bader's analysis of the density", "program": "our DFT code", "known_error": "In our tests on over 100 crystals, our DFT code's and VASP's mean charges of an element differed by 0.01 e in the median, and by about 0.3 e at most, in perchlorates, where our DFT code's match a calculation with all the electrons."}, "notes": ["A Bader charge is not an oxidation state: in a salt it's usually smaller, and in an alloy it also counts how the atoms share the space.", "Our own script averages the atoms' charges, and gives any maximum of the density on a bond between two like atoms of a non-metal or metalloid to those atoms.", "Electrons between the atoms, as in an electride, count as an atom's unless the density has a maximum there."], "structure": {"cell": {"a": 3.831, "c": 20.298}, "sites": [["Y", "3a", 0, 0, 0], ["Zr", "3a", 0, 0, 0.1883], ["P", "3a", 0, 0, 0.5878], ["Se", "3a", 0, 0, 0.7662]], "relaxed_in": "r²SCAN", "starting_structure": "a calculated one from the Alexandria database"}, "values": {"mean_charges_e": {"Y": 1.64, "Zr": 1.73, "P": -2.0, "Se": -1.37}, "mean_basin_volumes_Å3": {"Y": 16.2, "Zr": 14.4, "P": 26.1, "Se": 29.2}}, "ground_state": {"method": "r²SCAN", "program": "our DFT code", "energy_above_hull_meV_per_atom": 100, "magnetic_order": "none"}, "run_times": {"this_property": ["Our DFT code, r²SCAN single point with Bader charges (4 atoms, 2,916 k-points): 37 s on 4 vCPUs (Intel Xeon)."]}}